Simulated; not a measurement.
{"series": "Selective deposition: a molecule's loss from a layer of aniline on each surface, by NH₃ [ammonia]", "what_changes": "the surface", "about": "These values are gathered from the members' own records, and the series may have further members that aren't given here. A pair of members is compared in the methods that have both. The methods disagree on it if two put it in opposite orders, each by more than any stated margin, and it's otherwise too close to tell if one is within that margin. Signs are counted likewise. A percentage is null where the mean size is within the margin. Agreement between methods doesn't show that they're right.", "quantities": [{"quantity": "the energy of the fastest reaction's top, from the reactants, in eV", "methods_and_checks": ["Each member is the first loss from one small, full layer, of a molecule from its better-held half (or of the nearest pairs, for a disulfide). A molecule's going back as it came is left out of the losses by heat. Which sorts were searched depends on what lies near those molecules, such as a proton of the face's, so a difference between members may be their packings' doing. A lower path, or another reaction altogether, may exist. Plane-wave PAW DFT on slabs in the DFT code. Learned potentials proposed the structures, r²SCAN+rVV10 converged them, and any other method is a single point on those. Energies have no zero-point terms. The fastest of the searched reactions is taken for each member, by transition-state theory at 250 °C and 10 Pa, so its sort can change along the series. No rate can exceed the gas's collisions with a site. A star marks what is bound to the surface, and an amorphous face is one small patch, whose sites may not be typical. A product can fall back until its by-product leaves, or until a further step uses it up, which is assumed to take a second. An H atom that splits off an arriving molecule on a metal is assumed not to return. This method's transition states missed our check against measurements: r²SCAN+rVV10 put 18 of 19, mostly of small molecules on silicon and metals, lower against the gas than experiments do, and was off by 0.38 eV on average (76% of their mean size, or 3.7 decades in a rate at 250 °C), and rev-vdW-DF2 by 0.30 eV (59%). A second check judged r²SCAN+rVV10's mean errors by pass marks that we fixed beforehand. Its measurements are mostly of small molecules, and its desorptions mostly of weakly bound ones, near 200 K. The 55 free-energy barriers to desorption from metals were 22% off, mostly too high, which passes, but is no better than guessing one value for all (rev-vdW-DF2 was 30% off, mostly too low, and misses). Without Au and Ag r²SCAN+rVV10's error is 32%, which would miss. The 31 on bare oxides and graphite were 18% off, which passes (rev-vdW-DF2 was 29% off, and misses). The 20 prefactors of desorption were 1.5 decades off, mostly too high, which only just passes, but is no better than guessing one value for all. The 16 free-energy barriers to a first reaction on metals were 26% off, mostly too low, which misses (rev-vdW-DF2 was 26% off, mostly too low, and misses). The 14 free-energy barriers to a layer's decomposition on metals were 51% off, mostly too high, which misses, and is no better than guessing one value for all (rev-vdW-DF2 was 50% off, and misses). The worst was four times too high, in a perfect layer that left its fragments no free site, and 3 more layers gave no value. The 10 chances that a precursor reacts at a collision were 4.2 decades off, too high in 8, which misses, and is no better than guessing one value for all (rev-vdW-DF2 was 4.0 decades off, too high in 8, and misses). About half of those references are our estimates from the dose that saturates a face, whereas the calculation is for its best site. The 12 chances that H₂ or CH₄ reacts at a collision with a metal were 1.6 decades off, too high in 12, which passes (rev-vdW-DF2 was 1.0 decades off, too high in 10, and passes). The 43 full layers' densities were 27% off, which misses. On metals the outcome was right for 42 of 43 molecules that react on heating, and 18 of 27 that leave whole, which misses. Another 5 of its slowest cases hadn't ended. No rate was checked for a precursor of Mo, Ru or Hf, on a native oxide, or for any precursor on a layer. These are calculated steps on ideal slabs, and no forecast of whether or where a film grows, even where the methods agree. A rule that we built on such steps called 22 of 50 published cases of selective deposition rightly (44%), where always saying “no selectivity” gets 25."], "members": [{"member": "bare Cu(111)", "note": "C₆H₆N* + NH₃ → aniline + NH₂*. Its cell is the wider one. The layer is crowded, in that its weakest molecule gains 0.6 eV less than a lone one in r²SCAN+rVV10. Any one molecule's loss can relieve that, so a fast loss may only thin the layer. ", "r²SCAN+rVV10": 0.67, "rev-vdW-DF2": 0.71, "optB88-vdW": 0.67}, {"member": "bare Ru(0001)", "note": "C₆H₆N* + NH₃ → aniline + NH₂*. Its cell is the wider one. The layer is crowded, in that its weakest molecule gains 0.5 eV less than a lone one in r²SCAN+rVV10. Any one molecule's loss can relieve that, so a fast loss may only thin the layer. ", "rev-vdW-DF2": -0.57, "optB88-vdW": -0.53}, {"member": "bare cubic TaN(100), distorted", "note": "C₆H₆N* + NH₃ → aniline + NH₂*. In r²SCAN+rVV10 its products lie 1.30 eV above that top, which can matter more to its rate. Our TaN(100) has only three planes, which may be too few. ", "r²SCAN+rVV10": -0.12, "rev-vdW-DF2": -0.04, "optB88-vdW": -0.04}]}, {"quantity": "the fastest reaction's barrier from the bound molecule, in eV"}, {"quantity": "the fastest reaction's effective free-energy barrier G at 250 °C and 10 Pa, in eV, such that its rate for a site is (kT/h) exp(−G/kT)"}]}